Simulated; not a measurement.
{"formula": "NaH4F5", "space_group": "I4_1/a", "property": "Bader charges", "method": {"name": "r²SCAN, with Bader's analysis of the density", "program": "our DFT code", "known_error": "In our tests on over 100 crystals, our DFT code's and VASP's mean charges of an element differed by 0.01 e in the median, and by about 0.3 e at most, in perchlorates, where our DFT code's match a calculation with all the electrons."}, "notes": ["A Bader charge is not an oxidation state: in a salt it's usually smaller, and in an alloy it also counts how the atoms share the space.", "Our own script averages the atoms' charges, and gives any maximum of the density on a bond between two like atoms of a non-metal or metalloid to those atoms.", "The remaining notes are on the crystal's structure and ground state.", "The gap of a halide in r²SCAN is typically 25 to 35% too narrow, by our tests."], "structure": {"origin_choice": 2, "cell": {"a": 5.938, "c": 11.539}, "sites": [["Na", "4a", 0, 0.25, 0.125], ["H", "16f", 0.1219, 0.0775, 0.6889], ["F", "4b", 0, 0.25, 0.625], ["F", "16f", 0.2126, 0.0442, 0.9801]], "relaxed_in": "r²SCAN", "starting_structure": "a calculated one from the Open Quantum Materials Database"}, "values": {"mean_charges_e": {"Na": 0.93, "H": 0.75, "F": -0.79}, "mean_basin_volumes_Å3": {"Na": 8.6, "H": 0.9, "F": 17.0}}, "ground_state": {"method": "r²SCAN", "program": "our DFT code", "energy_above_hull_meV_per_atom": 0, "magnetic_order": "none"}, "notes_on_the_results": {"notes": ["The basins leave out 4% of the cell, where the density is under 0.001 electrons per bohr³."]}, "run_times": {"this_property": ["Our DFT code, r²SCAN single point with Bader charges (20 atoms, 200 k-points): 16 s on 4 vCPUs (Intel Xeon)."]}}